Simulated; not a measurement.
{"formula": "Li2BeH4", "space_group": "I-42m", "property": "band gap", "method": {"name": "HSE06, without phonons or spin–orbit coupling, but for the values that name the coupling", "program": "dft", "known_error": "In our tests on crystals other than halides to which it gave 4 to 6 eV, HSE06 missed 14 measured band gaps by 0.4 eV on average, nearly always too narrow, and 28 edges of absorption by as much, either way."}, "notes": ["HSE06's band edges were sought on its k-mesh, at points where the ground state's bands lie at or near their edges, and where its own levels pointed to a narrower gap. So a place that symmetry doesn't fix is usually taken from those bands, and is only rough.", "Coordinates of k are in the reciprocal axes of the conventional cell."], "structure": {"cell": {"a": 4.488, "c": 6.502}, "sites": [["Li", "4d", 0, 0.5, 0.25], ["Be", "2a", 0, 0, 0], ["H", "8i", 0.1885, 0.1885, 0.1188]], "relaxed_in": "r²SCAN", "starting_structure": "a calculated one from the Alexandria database"}, "values": {"band_gap_eV": 5.24, "gap_type": "indirect", "valence_top_at": "Γ", "conduction_bottom_at": "zone-boundary point k = (0.5, 0.5, 0)", "least_direct_gap_eV": 6.73, "least_direct_gap_at": "near k = (0.18, 0, 0)", "band_gap_with_spin_orbit_eV": 5.24}, "ground_state": {"method": "r²SCAN", "program": "dft", "energy_above_hull_meV_per_atom": 12, "band_gap_eV": 4.61, "magnetic_order": "none"}, "notes_on_the_results": {"notes": ["Spin–orbit coupling doesn't change the gap in r²SCAN on this structure, and so is taken not to change HSE06's.", "The remaining notes are on the crystal's structure and ground state.", "The crystal lies 12 meV per atom above another structure of this formula, a measured one (COD 4311660) in space group P2_1/c."]}, "run_times": {"this_property": ["HSE06 single point with band energies (7 atoms, 75 k-points, bands at 3 k-points): 5 s on 16 vCPUs (Intel Xeon).", "r²SCAN+SOC single point with band energies (7 atoms, 5×5×5 k-mesh, with a search for the band edges over many further k-points): 4 s on 16 vCPUs (Intel Xeon).", "Together these used 2.4 vCPU-minutes.", "Of these, the runs added for a study of the band edges with spin–orbit coupling (methods run: r²SCAN+SOC) used 64 vCPU-seconds.", "A calculation may also rest on runs that weren't added for it."]}}